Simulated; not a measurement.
{"formula": "Sr2YNbO6", "space_group": "C2/m", "property": "effective masses", "method": {"name": "r²SCAN without spin–orbit coupling or phonons, as the bare bands' conductivity masses, averaged over each edge's carriers at 300 K", "program": "The DFT code and BoltzTraP2 26.3.1", "known_error": "We have no test on bands as narrow as its holes', whose masses depend strongly on the functional, and whose real carriers often hop as small polarons, while in our tests the electrons' masses of 12 semiconductors were 8% off HSE06's."}, "notes": ["A carrier's mass is the harmonic mean over directions.", "The distance to the next band is the least at one k-point, among the states within 0.1 eV of the edge.", "Coordinates of k are in the reciprocal axes of the conventional cell.", "The remaining notes are on the crystal's structure and ground state.", "In a wide-gap oxide of Ti, V, Nb, Ta, Mo or W, the gap in r²SCAN is typically 0 to 15% below the measured edge of absorption, by our tests."], "structure": {"cell": {"a": 10.048, "b": 5.847, "c": 5.879, "beta": 125.05}, "sites": [["Sr", "4i", 0.2481, 0, 0.7348], ["Y", "2a", 0, 0, 0], ["Nb", "2d", 0, 0.5, 0.5], ["O", "4i", 0.2665, 0, 0.1773], ["O", "8j", 0.0499, 0.2616, 0.3163]], "relaxed_in": "r²SCAN", "starting_structure": "a calculated one from the Alexandria database"}, "values": {"electron_mass_mₑ": 0.95, "electron_masses_by_direction_mₑ": {"along b": 0.57, "along c": 0.74, "normal to the bc plane": 18}, "electron_density_of_states_mass_mₑ": 1.8, "effective_density_of_conduction_states_at_300_K_per_cm3": 5.9e+19, "conduction_bottom_at": "Γ", "distance_to_the_next_conduction_band_eV": 0.15, "hole_mass_mₑ": 3.2, "hole_masses_by_direction_mₑ": {"at 14° from c": 2.2, "along b": 3.6, "at 14° from the normal to the bc plane": 4.8}, "hole_density_of_states_mass_mₑ": 8.9, "effective_density_of_valence_states_at_300_K_per_cm3": 6.6e+20, "valence_top_at": "zone-boundary point k = (1, 0, 0)", "distance_to_the_next_valence_band_eV": 0.05}, "ground_state": {"method": "r²SCAN", "program": "dft", "energy_above_hull_meV_per_atom": 8, "magnetic_order": "none"}, "notes_on_the_results": {"notes": ["The remaining notes are on the crystal's structure and ground state.", "The crystal lies 8 meV per atom above another structure of this formula, a measured one (COD 2100265) in space group P2_1/c."]}, "run_times": {"this_property": ["r²SCAN single point with band energies (10 atoms, 4×4×4 k-mesh, bands at 100 k-points): 11 s on 4 vCPUs (AMD EPYC).", "r²SCAN single point with band energies, 4 runs (10 atoms, 4×4×4 k-mesh): from 6 s (bands at 300 k-points) to 10 s (bands at 320 k-points) on 16 vCPUs (AMD EPYC), summing to 31 s.", "BoltzTraP2, band interpolation and Boltzmann transport (10 atoms, 9 bands, 628 irreducible k-points): 10 s on 4 vCPUs (Intel Xeon).", "Together these used 9.7 vCPU-minutes."]}}